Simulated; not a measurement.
{"formula": "HfSnS3", "space_group": "Pnma", "property": "point defect", "of": {"defect": "S on Sn's site"}, "method": {"name": "r²SCAN+rVV10 supercell at one k-point, searched from several starting structures in PBEsol, corrected for its size, and set against HSE06's band edges", "program": "VASP 6.6.1, with our DFT code for the band edges and the permittivity, and pydefect 0.10.1 for the correction"}, "notes": ["Charges from +2 to 0 were calculated, in a supercell of 60 atoms whose images lie 9.9 Å apart. There, at one mean-value k-point, away from Γ, VASP relaxed twelve defect structures with PBEsol, and then, with r²SCAN+rVV10, the best at each charge that the defect held. A relaxation stops, often at its first step in the second functional, once it is predicted to gain under 4 meV more in the first or 8 meV in the second, and that gain is counted. One that runs out of steps may have up to 50 meV left. The size correction (after Kumagai and Oba) uses a static permittivity of 15 to 28 by axis.", "Only the nearest neighbours are listed, so longer bonds may be left out.", "The remaining notes are on the crystal's structure and ground state.", "The gap in r²SCAN+rVV10 is typically 20 to 30% too narrow, by our tests."], "caution": "Some of these results are doubtful; see the notes after them.", "values": {"host_band_gap_eV": 1.67, "stable_charges": [2, 0], "further_charges_may_be_stable": true, "transition_levels": [{"charges": "+2/0", "above_valence_band_eV": 0.21, "below_conduction_band_eV": 1.46}], "formation_energy_with_fermi_level_at_valence_band_top_eV": {"+2": 1.75, "+1": 1.98, "0": 2.18}, "formation_energy_with_fermi_level_in_mid_gap_eV": 2.18, "growth_for_these_energies": {"favours_the_defect": "most", "chemical_potentials_from_elements_at_0_K_eV": {"S": -0.46, "Sn": -0.64}, "in_equilibrium_with": ["solid HfS₂ from the Materials Project", "solid SnS₂ from the Materials Project"]}, "opposite_growth": {"chemical_potentials_from_elements_at_0_K_eV": {"S": -1.1, "Sn": 0.0}, "in_equilibrium_with": ["elemental Sn", "solid HfS₂ from the Materials Project"], "adds_to_formation_energy_eV": 1.28}, "capture_of_a_carrier": {"charge_before": 2, "captures": "electron", "zero_phonon_line_eV": 1.44, "relaxation_energy_eV": 0.83, "mean_phonon_energy_meV": 21, "huang_rhys_factor": null, "classical_barrier_to_nonradiative_capture_eV": 0.12, "emission_peak_if_radiative_eV": 0.62, "emission_width_at_300_K_eV": 0.5}}, "structure": {"cell": {"a": 9.232, "b": 3.694, "c": 13.888}, "sites": [["Hf", "4c", 0.1604, 0.25, 0.0498], ["Sn", "4c", 0.0439, 0.25, 0.6712], ["S", "4c", 0.0142, 0.25, 0.8933], ["S", "4c", 0.1723, 0.25, 0.4942], ["S", "4c", 0.2691, 0.25, 0.2158]], "relaxed_in": "r²SCAN+rVV10", "starting_structure": "a measured one from the Crystallography Open Database"}, "ground_state": {"method": "r²SCAN+rVV10", "program": "our DFT code", "energy_above_hull_meV_per_atom": 0, "magnetic_order": "none"}, "notes_on_the_results": {"notes": ["Aligned by the mean electrostatic potential, HSE06's valence-band top lies 0.20 eV below r²SCAN+rVV10's, and its conduction-band bottom 0.21 eV above r²SCAN+rVV10's, whose gap is 1.26 eV with the supercell's settings. These values leave out spin–orbit coupling, which hardly changes the ground state's gap. Unless it is said below, a deep level stays put while those edges move, so its depth changes by that edge's shift.", "The level (+2/0) takes more than one electron at once, but there the charge +1 lies 0.01 eV higher, so near that a negative U isn't shown.", "At a charge of +2, it has 2 S at 2.08 Å, where Sn had 4 S at 2.60 to 3.10 Å (of which 2 S are now 3.39 to 3.86 Å away), and lies 1.0 Å off the site, and one S atom has moved 1.3 Å away from the defect's site. At a charge of 0, it has 3 S at 2.08 to 3.08 Å, where Sn had 4 S at 2.60 to 3.10 Å (of which 1 S is now 3.29 Å away).", "At a charge of +2 the defect can capture an electron from the conduction-band bottom, which frees 1.44 eV. The atoms then move, by 20.8 amu^½ Å in mass-weighted distance, and give 0.83 eV to phonons, so the emission peaks at 0.62 eV. Of that relaxation, 0.04 eV is the correction for the cell's size, mostly for the ions' polarisation beyond it. The motion and its forces are only those within the cell. By the forces that set off that motion, the phonons' mean energy is 21 meV, and so the Huang–Rhys factor is 39. That makes the band 0.31 eV wide at half its height in the cold, and 0.50 eV at 300 K. The two states' parabolas cross 0.12 eV up, which is the classical barrier to capture without light. Any error in HSE06's gap passes into these energies. This capture is at the level (+2/+1), 0.23 eV above the valence-band top and 1.44 eV below the conduction-band bottom. That isn't among the levels above, since the state at a charge of +1 misses being stable by 0.01 eV where it comes nearest. In that state, with one unpaired electron and 44% of the atoms' spin on one S, it has 3 S at 2.05 to 2.85 Å, where Sn had 4 S at 2.60 to 3.10 Å (of which 1 S is now 3.20 Å away), and lies 0.6 Å off the site. Stiff modes rule the phonons' mean energy, and far softer ones the atoms' motion, so that Huang–Rhys factor can't be trusted. In our tests in GaN, this method's emission peaks were 0.15 to 0.9 eV too low.", "No run was made at a negative charge, since the search stops where PBEsol shows no level of the defect's own for more electrons, so such a state isn't ruled out. That near the valence-band top, and at so high a charge, (+2/0) may not lie in the gap at all, given the error of the correction for the cell's size."], "on_the_method": {"known_error": "This sort of defect wasn't checked systematically, but donors' levels deeper than 0.1 eV were 0.4 eV from measured ones on average, and anion vacancies' 0.6 eV; formation energies were 0.5 eV off for Schottky and Frenkel pairs, nearly all in halides, and a like calculation of neutral oxygen vacancies was 0.8 eV off."}}, "run_times": {"this_property": ["Our DFT code, r²SCAN single point, 2 runs (20 atoms): 7 s (20 k-points) and 30 s (84 k-points) on 4 vCPUs (AMD EPYC).", "Our DFT code, r²SCAN single point with band energies, 2 runs (20 atoms, 20 k-points): 11 s (bands at 20 k-points) and 14 s (bands at 92 k-points) on 16 vCPUs (AMD EPYC).", "Our DFT code, HSE06 single point with band energies (20 atoms, 32 k-points, bands at 4 k-points): 3.8 min on 32 vCPUs (AMD EPYC).", "Our DFT code, r²SCAN single point with band energies (20 atoms, 48 k-points, bands at 4 k-points): 32 s on 4 vCPUs (AMD EPYC).", "Our DFT code, r²SCAN DFPT Γ-point phonons, permittivity and Born charges with their ground state (20 atoms, 60 k-points, further k-points of its own for the field's response): 3.5 min on 16 vCPUs (AMD EPYC).", "pydefect, finite-size charge corrections, 11 runs: 2 to 3 s each on 4 vCPUs, summing to 23 s.", "Its runs, timed or not, include those on the perfect crystal, and any on an element, but not those behind its hull of competing phases."]}}